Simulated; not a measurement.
{"formula": "NaAsS2", "space_group": "P2_1/c", "property": "effective masses", "method": {"name": "r²SCAN without spin–orbit coupling or phonons, as the bare bands' conductivity masses, averaged over each edge's carriers at 300 K", "program": "The DFT code and BoltzTraP2 26.3.1", "known_error": "In our tests against HSE06 with spin–orbit coupling, r²SCAN's mean masses were 8% off for the electrons of 12 semiconductors and 13% off for the holes of nine, which were mostly too light."}, "notes": ["A carrier's mass is the harmonic mean over directions.", "The distance to the next band is the least at one k-point, among the states within 0.1 eV of the edge.", "Coordinates of k are in the reciprocal axes of the conventional cell.", "The remaining notes are on the crystal's structure and ground state.", "The gap in r²SCAN is typically 20 to 30% too narrow, by our tests."], "values": {"electron_mass_mₑ": 0.62, "electron_masses_by_direction_mₑ": {"along b": 0.29, "at 6° from c": 0.98, "at 6° from the normal to the bc plane": 2.7}, "electron_density_of_states_mass_mₑ": 0.9, "effective_density_of_conduction_states_at_300_K_per_cm3": 2.1e+19, "conduction_bottom_at": "zone-boundary point k = (0.5, 0, 0)", "distance_to_the_next_conduction_band_eV": 1.41, "hole_mass_mₑ": 1.9, "hole_masses_by_direction_mₑ": {"along b": 1.6, "at 7° from the normal to the bc plane": 1.9, "at 7° from c": 2.3}, "hole_density_of_states_mass_mₑ": 2.3, "effective_density_of_valence_states_at_300_K_per_cm3": 8.7e+19, "valence_top_at": "zone-boundary point k = (0.5, 0, 0)", "distance_to_the_next_valence_band_eV": 0.02}, "structure": {"cell": {"a": 5.855, "b": 11.526, "c": 5.608, "beta": 90.65}, "sites": [["Na", "4e", -0.0013, 0.1248, 0.2631], ["As", "4e", 0.4423, 0.1444, 0.7499], ["S", "4e", 0.0725, 0.1258, 0.7644], ["S", "4e", 0.4942, 0.6606, 0.1605]], "relaxed_in": "r²SCAN", "starting_structure": "a measured one from the Crystallography Open Database"}, "ground_state": {"method": "r²SCAN", "program": "dft", "energy_above_hull_meV_per_atom": 0, "magnetic_order": "none"}, "run_times": {"this_property": ["r²SCAN single point with band energies, 6 runs (16 atoms, 24 k-points): from 9 s (bands at 52 k-points) to 26 s (bands at 280 k-points) on 16 vCPUs (AMD EPYC), summing to 1.9 min.", "BoltzTraP2, band interpolation and Boltzmann transport (16 atoms, 5 bands, 814 irreducible k-points): 24 s on 4 vCPUs (AMD EPYC).", "Together these used 32 vCPU-minutes."]}}